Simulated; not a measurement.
{"material": "amorphous Sr₂Y₂O₅ on 4H-SiC", "family": "amorphous insulators on GaN and silicon carbide", "design": {"channel": "4H-SiC", "host": "Y", "guest": "Sr", "share": 0.5, "nitrogen": 0}, "what": "band alignment of amorphous Sr₂Y₂O₅ on 4H-SiC(0001)", "method": "The line-up is the mean of 10 stacks in r²SCAN, and the insulator's edges are the median of 6 vibrating cells in dielectric-dependent PBE0. All were quenched with the learned potential PET-MAD. The channel's edges are HSE06's, with spin–orbit coupling. The code is our DFT code, but for the channel's lattice and spin–orbit shift and the permittivity, which are VASP's. The interfaces are abrupt, with no interlayer. A stack has a gap if r²SCAN gives it over 0.3 eV at its one k-point. The others are averaged in, and the barriers are unsound if they are the majority. The optical permittivity is from r²SCAN in VASP.", "check_against_measurements": {"summary": "Barriers for holes were compared with 18 photoemission values from three groups, mostly of simple oxides on GaN. A change of insulator within one group's values was 0.63 eV off, against 1.03 eV for predicting no change, but among the metal oxides alone it was hardly better than predicting no change. Barriers for electrons failed the same check (1.6 eV off, no better than no change), and oxynitrides, the interface's own dipole and the other properties are unchecked.", "properties": {"barrier for holes": {"bar": "missed, with an error in a change of 0.63 eV, where 0.5 was allowed and predicting no change gives 1.03", "least_change_taken_as_resolved": "0.65 eV"}}, "failed": {"barrier for electrons": "an error in a change of 1.63 eV, against a bar of 0.50 and 1.60 for predicting no change"}}, "known_limit": "Against 12 measured cases on GaN and SiC, ten of this method's conduction edges were within about 0.8 eV, as often high as low. MgO's was about 3 eV too low, and that of an oxide of Al and Ti 1.5 eV too high. So a change in the barrier for electrons between insulators was no better than predicting none.", "caveats": ["By our own rule, a cell is partly crystallised if its cations' strongest Bragg peak is over half a perfect crystal's. Glassy ones have 0.15 to 0.4 of it, and some lie between.", "The hybrid's gaps of these glasses can miss those of real films by about 2 eV either way. Silica's is 9.9 eV against a measured 8.9 (Afanas'ev and Stesmans, 2000), and MgO's barriers on GaN are 2.3 eV for holes and 0.1 for electrons, against a measured 1.2 and 2.8 (Supardan and colleagues, 2019)."], "percent_of_stacks_with_a_gap": 100.0, "channel_gap_ev": 3.137, "values": {"electron_barrier_ev": -0.143, "hole_barrier_ev": 2.113, "insulator_gap_ev": 5.107, "density_g_cm3": 4.574, "optical_permittivity": 3.481}, "standard_errors_of_sampling": {"electron_barrier_ev": 0.205, "hole_barrier_ev": 0.177, "insulator_gap_ev": 0.113, "density_g_cm3": 0.024, "optical_permittivity": 0.014}, "partly_crystallised_but_counted_with_the_rest": {"stacks": "0 of 10", "cells_of_the_glass": "1 of 6"}, "definitions": "The barrier for holes is the channel's valence edge less the insulator's, and that for electrons is the insulator's conduction edge less the channel's. By our own rule, the glass's valence edge passes over one filled level for every 20 anions, which in oxides usually puts it 0.2 to 0.7 eV under the highest, and with nitrogen can put it further. Its conduction edge passes over up to as many empty levels that are spread over fewer than ten atoms.", "run_times": ["r²SCAN and HSE06 on the channel's crystal in our DFT code (8 atoms): 8 s on 16 vCPUs (Intel Xeon).", "melt, quench and vibrations of the glass with PET-MAD, 6 runs (99 atoms): 1,031 to 2,502 s each on 4 vCPUs (AMD EPYC).", "r²SCAN relaxation of the glass in our DFT code, 6 runs (99 atoms): 324 to 626 s each on 16 vCPUs (AMD EPYC, Intel Xeon).", "levels of the glass in our DFT code, once with HSE06 and twice with dielectric-dependent PBE0, 6 runs (99 atoms): 222 to 485 s each on 16 vCPUs (AMD EPYC, Intel Xeon).", "melt and quench of the insulator on the channel with PET-MAD, 10 runs (270 atoms): 1,021 to 1,315 s each on 16 vCPUs (AMD EPYC).", "r²SCAN relaxation of the stack in our DFT code, 10 runs (366 atoms): 287 to 1,108 s each on 16 vCPUs (Intel Xeon)."]}